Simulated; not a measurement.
{"formula": "CaAg2SiS4", "space_group": "I222", "property": "point defect", "of": {"defect": "S vacancy"}, "method": {"name": "HSE06 supercell at one k-point, with the atoms held where r²SCAN left them after a search in PBEsol, and corrected for its size", "program": "VASP 6.6.1, with our DFT code for the band gap and the permittivities, and pydefect 0.10.1 for the correction", "known_error": "Seven anion vacancies' levels were 0.5 eV from measured ones on average."}, "notes": ["Charges from +2 to 0 were calculated, in a supercell of 48 atoms whose images lie 10.0 Å apart. There, at one mean-value k-point, away from Γ, VASP relaxed eight defect structures with PBEsol, and then, with r²SCAN, the best at each charge that the defect held. A relaxation stops, often at its first step in the second functional, once it is predicted to gain under 4 meV more in the first or 8 meV in the second, and that gain is counted. One that runs out of steps may have up to 50 meV left. The size correction (after Kumagai and Oba) uses a static permittivity of 10.3 to 18.3 by axis.", "VASP then ran HSE06 on one of the defect's structures and on the perfect cell, with the atoms held. Those are the states that were stable in r²SCAN or might become so, and the hybrid hasn't tested any other charge. The valence-band top is the perfect cell's highest level, moved by r²SCAN's step from its k-point to the true top, and the gap of 1.5 eV is HSE06's by our DFT code.", "Only the nearest neighbours are listed, so longer bonds may be left out.", "The remaining notes are on the crystal's structure and ground state.", "r²SCAN puts Cu's and Ag's filled d levels too high, so such a compound's gap is typically 0.6 to 1.1 eV too narrow, and can close."], "caution": "Some of these results are doubtful; see the notes after them.", "values": {"host_band_gap_eV": 1.47, "stable_charges": [0], "further_charges_may_be_stable": true, "transition_levels": []}, "structure": {"cell": {"a": 6.815, "b": 7.096, "c": 7.027}, "sites": [["Ag", "4g", 0, 0.2876, 0], ["Ca", "2b", 0.5, 0, 0], ["Si", "2c", 0, 0, 0.5], ["S", "8k", 0.1801, 0.1734, 0.3242]], "relaxed_in": "r²SCAN", "starting_structure": "a calculated one, made by putting other elements into a structure from the Materials Project or the Crystallography Open Database and relaxing it with the learned potential PET-OMat"}, "ground_state": {"method": "r²SCAN", "program": "our DFT code", "energy_above_hull_meV_per_atom": 32, "magnetic_order": "none"}, "notes_on_the_results": {"notes": ["The perfect crystal gains by a distortion that a defect or a carrier set off in another calculation, so it is probably unstable at 0 K, and these numbers are for the undistorted form.", "The defect is neutral at every Fermi level, with no level found in the gap. No positive state was found to be stable in the gap. No negative state was found to be stable in the gap.", "Counting from the valence-band top, the study from r²SCAN's energies, in the same gap, has no level in the gap.", "At a charge of 0, one Ag atom nearby moves 1.9 Å towards the site, and then has 2 Si at 2.44 to 3.36 Å, 1 S at 2.53 Å, 2 Ag at 3.16 to 3.22 Å and 2 Ca at 3.47 Å.", "No run was made at a negative charge, since the search stops where PBEsol shows no level of the defect's own for more electrons, so such a state isn't ruled out."]}, "run_times": {"this_property": ["Our DFT code, r²SCAN single point (8 atoms, 4×4×4 k-mesh): 6 s on 4 vCPUs (AMD EPYC 9R45).", "Our DFT code, HSE06 single point (8 atoms, 108 k-points): 38 s on 16 vCPUs (AMD EPYC).", "Our DFT code, r²SCAN single point with band energies (8 atoms, 108 k-points, bands at 4 k-points): 9 s on 4 vCPUs (AMD EPYC).", "Our DFT code, r²SCAN DFPT Γ-point phonons, permittivity and Born charges with their ground state (8 atoms, 5×5×5 k-mesh, further k-points of its own for the field's response): 46 s on 16 vCPUs (Intel Xeon).", "pydefect, finite-size charge corrections, 7 runs: 2 to 3 s each on 4 vCPUs, summing to 15 s.", "Its runs, timed or not, include those on the perfect crystal, and the semilocal search for the defect's structures."]}}